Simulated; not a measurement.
{"formula": "Fe3PdN", "space_group": "Pm-3m", "property": "Bader charges", "method": {"name": "r²SCAN, with Bader's analysis of the density", "program": "our DFT code", "known_error": "In our tests on over 100 crystals, our DFT code's and VASP's mean charges of an element differed by 0.01 e in the median, and by about 0.3 e at most, in perchlorates, where our DFT code's match a calculation with all the electrons."}, "notes": ["A Bader charge is not an oxidation state: in a salt it's usually smaller, and in an alloy it also counts how the atoms share the space.", "Our own script averages the atoms' charges, and gives any maximum of the density on a bond between two like atoms of a non-metal or metalloid to those atoms.", "Electrons between the atoms, as in an electride, count as an atom's unless the density has a maximum there.", "The remaining notes are on the crystal's structure and ground state.", "r²SCAN can give a metal moments that are too large, or that the real one lacks, and can choose the wrong order."], "structure": {"cell": {"a": 3.846}, "sites": [["Fe", "3c", 0, 0.5, 0.5], ["Pd", "1a", 0, 0, 0], ["N", "1b", 0.5, 0.5, 0.5]], "relaxed_in": "r²SCAN", "starting_structure": "a calculated one from the Materials Project"}, "values": {"mean_charges_e": {"Fe": 0.78, "Pd": -0.77, "N": -1.56}, "mean_basin_volumes_Å3": {"Fe": 10.1, "Pd": 17.8, "N": 8.7}}, "ground_state": {"method": "r²SCAN", "program": "our DFT code", "energy_above_hull_meV_per_atom": 0, "magnetic_order": "ferromagnetic"}, "run_times": {"this_property": ["Our DFT code, r²SCAN single point with Bader charges (5 atoms, 1,458 k-points, spin-polarised): 17 s on 4 vCPUs (Intel Xeon)."]}}